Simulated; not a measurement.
{"what": "Decomposition of CH3CH(CH3)CHC(CH3)CH3 in the gas", "formula": "C7H14", "abbreviations": {"Hdmpd": "2,4-dimethyl-1,3-pentadiene, C7H12"}, "about": "The first step by which one uncharged molecule falls into two, in the gas, which competes with atomic layer deposition. Routes of several steps, chains of radicals, reactions between molecules and those on surfaces weren't searched, and any of them can be far faster. The molecule is a precursor, a co-reactant or a possible by-product of a cycle that deposits a conductor, and may never have been made. Formulas show which atoms are joined, and no multiple bonds.", "method": {"program": "The DFT code, in Gaussian basis sets, with all electrons and scalar relativity (X2C), but for the values that are marked as in plane waves.", "search": "The learned potential OrbMol-v2 searched each species' shapes, conformers and spins. It also ranked the breaking of every bond outside a ring, and the usual eliminations, in which an atom or group moves through a ring of up to six to another that then leaves. It sought the saddles of up to six with low products. DFT followed the loss of each ligand from a metal, and what the potential found likeliest of the rest. Retro-ene steps, those that break two bonds of a ring, and most within one alkyl group weren't searched.", "structures": "The lowest few forms of each low spin, and the saddles, were relaxed in PBE0-D3(BJ), which also gave the harmonic vibrations. That used x2c-TZVPPall on C and H, and the energies' basis on other atoms.", "energies": "Single points on those structures, each with a search for lower electronic states, in x2c-TZVPPall (quadruple zeta from K on) with added diffuse functions, and with no counterpoise correction. Open shells are unrestricted, and so is a singlet where that lowers it. Each species has the spin that is lowest in ωB97M-V, which is the main method, and a saddle has the molecule's. ωB97M(2) is a double hybrid, which can fail badly for a partly filled d shell.", "CCSD(T)": "On restricted Hartree–Fock orbitals, in x2c-TZVPPall, plus MP2's change on going to x2c-QZVPPall with added diffuse functions. Hf to Hg instead have cc-pwCVTZ-PP and cc-pwCVQZ-PP, with core potentials. The valence is correlated, with any shells just under it. It isn't extrapolated to a complete basis.", "plane_waves": "Four functionals that are used on metals' surfaces are shown for comparison, and enter no rate. They are PAW single points on the same structures and spins, with 10 Å or more between periodic images, and cutoffs centred on 510 or 570 eV. RPBE has no dispersion, and optB88-vdW is close kin to rev-vdW-DF2, so their agreement shows little.", "thermal_terms": "An ideal gas of rigid rotors with unscaled harmonic vibrations, in one conformer. The entropy of modes under about 100 cm⁻¹ is damped by Grimme's formula. All the methods share these terms, and the spin–orbit shift.", "charges_and_bond_orders": "Intrinsic charges come from the DFT code's own form of intrinsic atomic orbitals, and bond orders are Wiberg–Mayer indices in similar orbitals.", "rates": "A channel with a saddle has transition-state theory's rate, with no tunnelling. One without is a rough ceiling, as no path was calculated: the equilibrium constant, times the rate at which its products would rejoin at every collision of hard spheres 5 Å across. That ceiling and kT/h cap every channel. A barrier to rejoining, a change of spin or the need to line up can make the real rate lower by powers of ten. Each is then slowed to 100 Pa of N2 by Lindemann and Hinshelwood's formula, with strong collisions and harmonic states. They're forward rates alone, and an error of 10 kJ/mol changes one 8-fold at 300 °C. The shared entropies' error can be tenfold too, and isn't in the spread."}, "check_against_measurements": "On 36 measured main-group bond enthalpies (nearly all to H, halogens or alkyls, and none of them to Ga or In), ωB97M-V is off by a mean of 10 kJ/mol (3.1%), and passes the marks that were set beforehand. A check on 9 measured activation energies (of β-hydride elimination from alkyls of B, Al and Ga, and of the decay of SiH4, Si2H6 and GeH4) missed its marks, as only 5 gave a saddle in PBE0. With ωB97M-V added for such saddles, 9 of the same cases give one, and ωB97M-V is off by a mean of 10 kJ/mol (6.3%), and most on Si2H6, whose saddle lies under its products. Its changes between like molecules are 83% off, and too few are clear for a verdict. Against 5 measured rates of silanes' and aluminium alkyls' eliminations at high pressure, the rates were off by a mean factor of 18.1 in ωB97M-V, 19.8 in PBE0-D3(BJ) and 86.0 in r²SCAN-D4. As free-energy barriers, in ωB97M-V, 8 differences between them of over 0.2 eV (0.68 on average) were 29% off, and 100% had the right sign. So ωB97M-V missed our pass mark (tenfold, with differences under 50% off and 85% right in sign). No transition metal's rate was checked, nor the slowing at low pressure.", "searched": {"starts_of_the_molecule": 32, "channels_ranked_by_the_learned_potential": 10, "saddles_sought": 2, "saddles_that_it_found": 1}, "doubts": ["A molecule with a ring or a multiple bond often falls apart fastest by a shift of hydrogen, a retro-ene step or its ring's opening, which the total lacks.", "Some of these results are doubtful; see the notes after them."], "channels": [{"reaction": "CH3CH(CH3)CHC(CH3)CH3 → CH3CHCHC(CH3)CH3 + CH3", "how": "a covalent bond breaks", "products_less_the_molecule": {"enthalpy_at_298_K_kJ_per_mol": {"ωB97M-V": 303.9, "PBE0-D3(BJ)": 287.2, "r²SCAN-D4": 257.7, "ωB97M(2)": 312.0, "CCSD(T)": 304.7}, "agreement": "They agree on its sign, and span 54 kJ/mol, or 18% of ωB97M-V's.", "the_same_in_plane_waves": {"rev-vdW-DF2": 287.3, "r²SCAN+rVV10": 259.8, "optB88-vdW": 280.2, "RPBE": 249.2}, "PBE0-D3(BJ)_entropy_at_298_K_and_1_bar_J_per_mol_K": 179}, "ceiling_on_the_forward_rate_at_300_°C": {"log10_per_s_in_100_Pa_of_N2": {"ωB97M-V": -8.2, "PBE0-D3(BJ)": -6.7, "r²SCAN-D4": -4.0, "ωB97M(2)": -9.0, "CCSD(T)": -8.3}, "in_ωB97M-V": {"at_high_pressure": {"log10_per_s": -8.2, "Arrhenius_energy_kJ_per_mol": 304, "log10_of_the_prefactor_per_s": 19.5}, "log10_of_the_share_of_10_Pa_of_this_reactant_that_this_step_alone_would_split_at_equilibrium": -7.1}}}, {"reaction": "CH3CH(CH3)CHC(CH3)CH3 → Hdmpd + H2", "how": "H moves from C to H through a ring of 6 atoms, and the bond between that H and C breaks", "products_less_the_molecule": {"enthalpy_at_298_K_kJ_per_mol": {"ωB97M-V": 118.5, "PBE0-D3(BJ)": 126.4, "r²SCAN-D4": 113.5, "ωB97M(2)": 120.1, "CCSD(T)": 114.9}, "agreement": "They agree on its sign, and span 13 kJ/mol, or 11% of ωB97M-V's.", "the_same_in_plane_waves": {"rev-vdW-DF2": 101.1, "r²SCAN+rVV10": 114.5, "optB88-vdW": 97.8, "RPBE": 94.2}, "PBE0-D3(BJ)_entropy_at_298_K_and_1_bar_J_per_mol_K": 123}, "saddle": {"notes": "It's the lowest of 16 tries with the learned potential, refined in PBE0-D3(BJ). Only the potential's own saddle, which lies close by, was followed downhill to both sides.", "over_the_molecule": {"enthalpy_at_298_K_kJ_per_mol": {"ωB97M-V": 274.0, "PBE0-D3(BJ)": 254.5, "r²SCAN-D4": 238.0, "ωB97M(2)": 276.7, "CCSD(T)": 271.6}, "agreement": "They agree on its sign, and span 39 kJ/mol, or 14% of ωB97M-V's.", "the_same_in_plane_waves": {"rev-vdW-DF2": 224.5, "r²SCAN+rVV10": 238.7, "optB88-vdW": 227.5, "RPBE": 237.1}, "PBE0-D3(BJ)_entropy_at_298_K_and_1_bar_J_per_mol_K": -7}, "in_PBE0-D3(BJ)": {"imaginary_wavenumber_cm⁻¹": 1073, "breaking": [{"bond": "C–H", "length_Å": 1.646, "PBE0_order": 0.31}, {"bond": "C–H", "length_Å": 1.638, "PBE0_order": 0.29}], "forming": [{"bond": "H–H", "length_Å": 0.901, "PBE0_order": 0.6}], "atoms_Å": "C 0.000 0.000 0.000; H -0.339 -0.812 0.624; H -0.116 0.982 0.450; H 1.439 -0.761 0.243; C 0.063 -0.083 -1.386; C -0.093 1.174 -2.194; H 0.256 2.046 -1.635; H 0.459 1.124 -3.134; H -1.144 1.350 -2.438; C 0.566 -1.223 -2.015; H 0.943 -1.078 -3.024; C 0.996 -2.366 -1.344; H 1.755 -1.486 -0.189; C 0.129 -3.100 -0.347; H -0.168 -4.053 -0.797; H 0.652 -3.334 0.582; H -0.785 -2.561 -0.112; C 1.991 -3.259 -2.031; H 2.626 -2.704 -2.721; H 1.477 -4.048 -2.591; H 2.633 -3.758 -1.302"}}, "forward_rate_at_300_°C": {"log10_per_s_in_100_Pa_of_N2": {"ωB97M-V": -12.2, "PBE0-D3(BJ)": -10.5, "r²SCAN-D4": -9.0, "ωB97M(2)": -12.5, "CCSD(T)": -12.0}, "in_ωB97M-V": {"at_high_pressure": {"log10_per_s": -12.2, "Arrhenius_energy_kJ_per_mol": 280, "log10_of_the_prefactor_per_s": 13.2}, "log10_of_the_share_of_10_Pa_of_this_reactant_that_this_step_alone_would_split_at_equilibrium": -0.3}}}, {"reaction": "CH3CH(CH3)CHC(CH3)CH3 → CH3C(CH3)CHC(CH3)CH3 + H", "how": "a covalent bond breaks", "products_less_the_molecule": {"enthalpy_at_298_K_kJ_per_mol": {"ωB97M-V": 354.0, "PBE0-D3(BJ)": 332.6, "r²SCAN-D4": 322.8, "ωB97M(2)": 360.4, "CCSD(T)": 359.1}, "agreement": "They agree on its sign, and span 38 kJ/mol, or 11% of ωB97M-V's.", "the_same_in_plane_waves": {"rev-vdW-DF2": 340.9, "r²SCAN+rVV10": 323.0, "optB88-vdW": 337.9, "RPBE": 318.7}, "PBE0-D3(BJ)_entropy_at_298_K_and_1_bar_J_per_mol_K": 124}, "ceiling_on_the_forward_rate_at_300_°C": {"log10_per_s_in_100_Pa_of_N2": {"ωB97M-V": -15.1, "PBE0-D3(BJ)": -13.2, "r²SCAN-D4": -12.3, "ωB97M(2)": -15.7, "CCSD(T)": -15.6}, "in_ωB97M-V": {"at_high_pressure": {"log10_per_s": -15.1, "Arrhenius_energy_kJ_per_mol": 356, "log10_of_the_prefactor_per_s": 17.3}, "log10_of_the_share_of_10_Pa_of_this_reactant_that_this_step_alone_would_split_at_equilibrium": -10.8}}}, {"reaction": "CH3CH(CH3)CHC(CH3)CH3 → CH3C(CH3)CC(CH3)CH3 + H2", "how": "an elimination", "products_less_the_molecule": {"enthalpy_at_298_K_kJ_per_mol": {"ωB97M-V": 158.3, "PBE0-D3(BJ)": 164.3, "r²SCAN-D4": 151.3, "ωB97M(2)": 161.6, "CCSD(T)": 158.5}, "agreement": "They agree on its sign, and span 13 kJ/mol, or 8% of ωB97M-V's.", "the_same_in_plane_waves": {"rev-vdW-DF2": 136.9, "r²SCAN+rVV10": 152.6, "optB88-vdW": 134.1, "RPBE": 120.9}, "PBE0-D3(BJ)_entropy_at_298_K_and_1_bar_J_per_mol_K": 120}, "saddle": "In 48 tries the learned potential found no saddle that joins these, which doesn't show that there is none. It has no rate."}], "these_channels_together": {"conditions": "10 Pa of the vapour in 100 Pa of N2. In ωB97M-V at 300 °C the fastest is CH3CH(CH3)CHC(CH3)CH3 → CH3CHCHC(CH3)CH3 + CH3, which has only a ceiling. It's for single molecules, with no oligomer counted.", "fastest_of_them_at_300_°C": "the same in every method", "log10_of_the_ceiling_on_the_forward_rate_per_s": {"100 °C": {"ωB97M-V": -23.1, "PBE0-D3(BJ)": -20.7, "r²SCAN-D4": -16.6, "ωB97M(2)": -24.2, "CCSD(T)": -23.2}, "200 °C": {"ωB97M-V": -14.1, "PBE0-D3(BJ)": -12.3, "r²SCAN-D4": -9.0, "ωB97M(2)": -15.0, "CCSD(T)": -14.2}, "300 °C": {"ωB97M-V": -8.2, "PBE0-D3(BJ)": -6.7, "r²SCAN-D4": -4.0, "ωB97M(2)": -9.0, "CCSD(T)": -8.3}, "400 °C": {"ωB97M-V": -4.1, "PBE0-D3(BJ)": -2.8, "r²SCAN-D4": -0.5, "ωB97M(2)": -4.7, "CCSD(T)": -4.2}}, "spread_across_methods_in_powers_of_ten": {"100 °C": 7.6, "200 °C": 6.0, "300 °C": 4.9, "400 °C": 4.2}, "°C_at_which_the_ceiling_on_the_forward_rate_reaches_0.01_per_s": {"ωB97M-V": 465, "PBE0-D3(BJ)": 425, "r²SCAN-D4": 355, "ωB97M(2)": 485, "CCSD(T)": 470}, "°C_at_which_CH3CH(CH3)CHC(CH3)CH3 → CH3CHCHC(CH3)CH3 + CH3_alone_would_split_1%_of_10_Pa_of_its_reactant_at_equilibrium": {"ωB97M-V": 630, "PBE0-D3(BJ)": 580, "r²SCAN-D4": 495, "ωB97M(2)": 655, "CCSD(T)": 635}}, "species": [{"species": "CH3CH(CH3)CHC(CH3)CH3", "spin_in_ωB97M-V": "singlet", "in_PBE0-D3(BJ)": {"bond_lengths_Å": {"C–H": [1.09], "C–C": [1.33, 1.5, 1.53]}, "dipole_moment_D": 0.37, "highest_filled_level_eV": -6.64, "orbital_gap_eV": 6.46, "zero_point_energy_kJ_per_mol": 506.0, "entropy_at_298_K_J_per_mol_K": 386, "atoms_Å": "C 0.000 0.000 0.000; H -0.863 0.426 0.521; H 0.722 0.814 -0.118; H 0.445 -0.753 0.646; C -0.409 -0.532 -1.337; C -1.025 0.488 -2.245; H -0.333 1.316 -2.430; H -1.307 0.056 -3.205; H -1.919 0.927 -1.790; C -0.258 -1.795 -1.733; H -0.602 -2.046 -2.737; C 0.328 -2.950 -0.983; H 0.642 -2.618 0.010; C -0.715 -4.050 -0.804; H -1.068 -4.407 -1.776; H -0.294 -4.905 -0.269; H -1.580 -3.688 -0.248; C 1.556 -3.487 -1.712; H 2.326 -2.720 -1.808; H 1.291 -3.821 -2.719; H 1.985 -4.340 -1.181"}}, {"species": "CH3", "spin_in_ωB97M-V": "doublet", "in_PBE0-D3(BJ)": {"bond_lengths_Å": {"C–H": [1.08]}, "atoms_Å": "C 0.000 0.000 0.000; H 0.208 0.568 0.894; H -0.318 -1.029 0.076; H 0.110 0.460 -0.970"}}, {"species": "CH3CHCHC(CH3)CH3", "spin_in_ωB97M-V": "doublet", "in_PBE0-D3(BJ)": {"bond_lengths_Å": {"C–H": [1.08, 1.09, 1.1], "C–C": [1.38, 1.39, 1.49]}, "atoms_Å": "C 0.000 0.000 0.000; H 0.240 -1.068 -0.044; H 0.606 0.415 0.813; H -1.050 0.096 0.283; C 0.280 0.678 -1.292; H 1.301 0.636 -1.655; C -0.679 1.339 -2.028; H -1.685 1.344 -1.610; C -0.526 2.001 -3.237; C 0.770 2.100 -3.962; H 0.689 1.663 -4.963; H 1.590 1.604 -3.446; H 1.052 3.149 -4.109; C -1.690 2.663 -3.889; H -1.872 2.252 -4.889; H -2.604 2.550 -3.305; H -1.507 3.735 -4.032"}}, {"species": "CH3C(CH3)CHC(CH3)CH3", "spin_in_ωB97M-V": "doublet", "in_PBE0-D3(BJ)": {"bond_lengths_Å": {"C–H": [1.09, 1.1], "C–C": [1.39, 1.49]}, "atoms_Å": "C 0.000 0.000 0.000; H 0.735 0.045 -0.801; H -0.170 -1.058 0.235; H 0.449 0.444 0.892; C -1.273 0.706 -0.337; C -2.015 1.262 0.832; H -2.933 1.768 0.533; H -2.285 0.470 1.541; H -1.398 1.973 1.394; C -1.792 0.872 -1.612; H -2.674 1.510 -1.650; C -1.401 0.379 -2.847; C -0.316 -0.621 -3.083; H 0.649 -0.138 -3.280; H -0.178 -1.301 -2.245; H -0.546 -1.220 -3.967; C -2.094 0.861 -4.078; H -2.545 0.029 -4.632; H -1.386 1.336 -4.768; H -2.877 1.586 -3.852"}}, {"species": "H", "spin_in_ωB97M-V": "doublet"}, {"species": "Hdmpd", "spin_in_ωB97M-V": "singlet", "in_PBE0-D3(BJ)": {"bond_lengths_Å": {"C–H": [1.08, 1.09], "C–C": [1.33, 1.34, 1.47, 1.49, 1.5]}, "atoms_Å": "C 0.000 0.000 0.000; H 0.856 -0.577 0.324; H -0.001 0.355 -1.024; C -1.030 0.242 0.812; C -2.247 0.977 0.335; H -2.406 1.887 0.920; H -2.164 1.250 -0.717; H -3.142 0.362 0.461; C -1.089 -0.218 2.203; H -2.060 -0.603 2.512; C -0.133 -0.171 3.138; C 1.228 0.411 2.931; H 1.286 1.014 2.026; H 1.507 1.027 3.791; H 1.984 -0.378 2.858; C -0.390 -0.698 4.514; H 0.331 -1.480 4.769; H -0.267 0.092 5.262; H -1.393 -1.113 4.610"}}, {"species": "H2", "spin_in_ωB97M-V": "singlet", "in_PBE0-D3(BJ)": {"bond_lengths_Å": {"H–H": [0.74]}, "atoms_Å": "H 0.000 0.000 0.000; H -0.017 0.678 -0.309"}}, {"species": "CH3C(CH3)CC(CH3)CH3", "spin_in_ωB97M-V": "singlet", "in_PBE0-D3(BJ)": {"bond_lengths_Å": {"C–H": [1.09], "C–C": [1.3, 1.5]}, "atoms_Å": "C 0.000 0.000 0.000; H 0.502 -0.591 -0.764; H 0.256 1.053 -0.150; H -1.081 -0.088 -0.147; C 0.382 -0.444 1.383; C -0.254 0.305 2.519; H -0.007 1.370 2.464; H 0.074 -0.076 3.485; H -1.344 0.228 2.467; C 1.220 -1.424 1.586; C 2.059 -2.403 1.788; C 3.538 -2.170 1.907; H 4.078 -2.731 1.139; H 3.787 -1.115 1.805; H 3.905 -2.522 2.876; C 1.600 -3.828 1.913; H 0.519 -3.912 1.815; H 2.068 -4.451 1.145; H 1.895 -4.243 2.882"}}], "relaxed_again_in_plane_waves": {"method": "From the same search, relaxed in rev-vdW-DF2 with the spin held, and with vibrations by finite differences. Its entropy is harmonic, at 1 bar, with softer modes raised to 50 cm⁻¹.", "species": [{"species": "CH3CH(CH3)CHC(CH3)CH3", "in_rev-vdW-DF2": {"spin": "singlet", "entropy_at_298_K_J_per_mol_K": 393, "wavenumbers_cm⁻¹_(imaginary_as_negative)": "30 112 142 196 202 225 255 295 387 390 438 487 505 793 835 846 900 930 937 939 979 1053 1063 1087 1107 1159 1204 1283 1287 1343 1344 1358 1368 1370 1419 1433 1436 1437 1439 1444 1451 1458 1679 2918 2925 2930 2933 2944 2960 2963 2992 2996 3001 3009 3011 3019 3036"}}]}, "notes_on_the_results": {"doubts": ["The total lacks CH3CH(CH3)CHC(CH3)CH3 → CH3C(CH3)CC(CH3)CH3 + H2, which has no rate but may be faster."]}, "run_times": ["search over shapes, conformers and spins, with the learned potential OrbMol-v2, 7 runs (2 to 21 atoms): 13 to 65 s each on 4 vCPUs (AMD EPYC).", "rev-vdW-DF2 relaxations and vibrations in plane waves, in the DFT code (21 atoms): 1,381 s on 8 vCPUs (AMD EPYC).", "single points in four functionals in plane waves, in the DFT code, 10 runs (1 to 21 atoms): 44 to 213 s each on 8 vCPUs (AMD EPYC).", "PBE0-D3(BJ) relaxations and vibrations, in the DFT code, 5 runs (17 to 21 atoms): 47 to 103 s each on 8 vCPUs (AMD EPYC).", "single points in four functionals, with PBE0's charges and bond orders, in the DFT code, 6 runs (17 to 21 atoms): 46 to 79 s each on 8 vCPUs (AMD EPYC).", "survey of the ways to fall apart, with the learned potential OrbMol-v2 (21 atoms): 62 s on 4 vCPUs (AMD EPYC).", "CCSD(T) in a triple-zeta basis, and MP2 in a quadruple-zeta one, in the DFT code, 5 runs (17 to 21 atoms): 127 to 393 s each on 16 vCPUs (AMD EPYC).", "PBE0-D3(BJ) relaxations and vibrations, in the DFT code, 3 runs (1 to 4 atoms): 3 to 8 s each on 4 vCPUs (AMD EPYC).", "single points in four functionals, with PBE0's charges and bond orders, in the DFT code, 3 runs (1 to 4 atoms): 4 to 8 s each on 4 vCPUs (AMD EPYC).", "CCSD(T) in a triple-zeta basis, and MP2 in a quadruple-zeta one, in the DFT code, 3 runs (1 to 4 atoms): 2 to 4 s each on 4 vCPUs (AMD EPYC).", "CCSD(T) in a triple-zeta basis, and MP2 in a quadruple-zeta one, in the DFT code, in which at least one calculation stopped for want of memory (20 atoms): 103 s on 16 vCPUs (AMD EPYC).", "CCSD(T) in a triple-zeta basis, and MP2 in a quadruple-zeta one, in the DFT code (20 atoms): 602 s on 32 vCPUs (AMD EPYC).", "search for a saddle point, with the learned potential OrbMol-v2, 2 runs (21 atoms): 264 to 583 s each on 4 vCPUs (AMD EPYC, Intel Xeon).", "PBE0-D3(BJ) saddle search and vibrations, in the DFT code (21 atoms): 61 s on 8 vCPUs (AMD EPYC)."]}